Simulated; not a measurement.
{"formula": "Sr4Ta2O9", "space_group": "P6_3/m", "property": "refractive index and optical absorption", "method": {"name": "r²SCAN by independent particles, moved to HSE06's gap, without excitons, local fields, phonons or spin–orbit coupling", "program": "dft", "known_error": "In our tests on 54 crystals with direct gaps over 1.2 eV, it missed the refractive index measured below the gap by 3% on average, while Abbe numbers were about a quarter too high, and absorption near the edge was often only half the measured."}, "notes": ["The onsets share the error of HSE06's gap. In our tests on 35 oxides of early transition metals to which it gave over 4 eV, HSE06's gap was always wider than the measured one, mostly an edge of absorption, by 1.0 eV on average.", "The remaining notes are on the crystal's structure and ground state.", "In a wide-gap oxide of Ti, V, Nb, Ta, Mo or W, the gap in r²SCAN is typically 0 to 15% below the measured edge of absorption, by our tests."], "structure": {"cell": {"a": 5.885, "c": 15.69}, "sites": [["Sr", "2a", 0, 0, 0.25], ["Sr", "2b", 0, 0, 0], ["Sr", "4f", "1/3", "2/3", 0.1375], ["Ta", "4f", "1/3", "2/3", 0.6548], ["O", "6h", 0.4495, 0.04, 0.25], ["O", "12i", 0.0823, 0.3506, 0.6029]], "relaxed_in": "r²SCAN", "starting_structure": "a calculated one from the Alexandria database"}, "values": {"refractive_index_at_long_wavelengths": 1.86, "electronic_permittivity": 3.46, "refractive_index_at_589_nm": 1.89, "refractive_index_at_589_nm_by_polarisation": {"across c": 1.92, "along c": 1.83}, "birefringence_at_long_wavelengths": 0.078, "birefringence_at_589_nm": 0.084, "abbe_number": 42, "onset_of_direct_absorption_at_1_per_μm_eV": 6.12, "onset_above_band_gap_eV": 0.22, "onset_of_direct_absorption_at_10_per_μm_eV": 6.53, "direct_absorption_at_589_nm_per_μm": 0, "efficiency_of_an_ideal_solar_cell_0.5_μm_thick_by_direct_absorption_percent": 0.0}, "ground_state": {"method": "r²SCAN", "program": "dft", "energy_above_hull_meV_per_atom": 7, "magnetic_order": "none"}, "notes_on_the_results": {"notes": ["Every transition is moved up by 1.04 eV, which makes the least direct gap 5.99 eV, as in HSE06. The band gap in HSE06 is 5.90 eV, and without phonons nothing is absorbed between the two.", "The transition across r²SCAN's least direct gap, at Γ, is forbidden or nearly so: its Kane energy 2|p|²/m is under 0.01 eV. The first transition at that point whose mean Kane energy is 1 eV or more lies 0.51 eV higher.", "Some polarisation reaches 1 per μm at 6.10 eV, and at 6.36 eV all of them do, a spread of 0.26 eV. By axis, it is first reached at 6.10 eV across c and 6.36 eV along c.", "Up to 13 eV, the mean ε₂, smoothed, has peaks of 5.0 at 7.0 eV, 4.6 at 9.4 eV and 3.5 at 12.3 eV.", "The remaining notes are on the crystal's structure and ground state.", "The crystal lies 7 meV per atom above another structure of this formula, one from Alexandria in space group P2_1/c."]}, "run_times": {"this_property": ["HSE06 single point with band energies (30 atoms, 32 k-points, bands at 2 k-points): 47 s on 16 vCPUs (AMD EPYC).", "r²SCAN single point with independent-particle optics, 2 runs (30 atoms, 50 k-points): 36 s (1 k-point for the optics, 120 empty bands) and 13 min (157 empty bands) on 4 vCPUs (AMD EPYC).", "Together these used 66 vCPU-minutes."]}}